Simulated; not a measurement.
{"formula": "CaLaON", "space_group": "R3m", "property": "band gap under pressure", "method": {"name": "r²SCAN, from cells of slightly less and more volume with the shape and atoms relaxed, at 0 K", "program": "dft", "known_error": "In our tests of r²SCAN on nine mostly stiff crystals without moments, the gap's dE/d ln V was on average 1.0 eV from the measured one and its dE/dP 7 meV per GPa, though a soft crystal's error per GPa can be many times that."}, "notes": ["The remaining notes are on the crystal's structure and ground state.", "The gap in r²SCAN is typically 20 to 30% too narrow, by our tests."], "values": {"gap_slope_with_pressure_meV_per_GPa": -19.9, "gap_slope_with_log_volume_eV": 2.19, "least_direct_gap_slope_with_log_volume_eV": 1.86, "hydrostatic_bulk_modulus_GPa": 110}, "structure": {"cell": {"a": 3.627, "c": 17.436}, "sites": [["Ca", "3a", 0, 0, 0], ["La", "3a", 0, 0, 0.4957], ["O", "3a", 0, 0, 0.2551], ["N", "3a", 0, 0, 0.7559]], "relaxed_in": "r²SCAN", "starting_structure": "a calculated one from the Alexandria database"}, "ground_state": {"method": "r²SCAN", "program": "dft", "energy_above_hull_meV_per_atom": 71, "band_gap_eV": 2.14, "magnetic_order": "none"}, "notes_on_the_results": {"notes": ["With 2% less and more volume (steps of 0.02 in ln V), and the shape and atoms relaxed, the pressure changes by +2.30 and −2.11 GPa, which is a bulk modulus of 110 GPa. Each 1% of volume changes a by 0.31% and c by 0.38%.", "The r²SCAN gap changes by −46 meV when squeezed and by +42 meV when stretched, so dE/d ln V is 2.19 eV and dE/dP is −19.9 meV per GPa.", "The least direct gap changes by −39 meV when squeezed and by +35 meV when stretched, so its dE/d ln V is 1.86 eV and its dE/dP is −16.8 meV per GPa."]}, "run_times": {"this_property": ["r²SCAN relaxation in a fixed cell, 5 runs (4 atoms, 700 k-points): from 12 s (1 step) to 25 s (2 steps) on 4 vCPUs (Intel Xeon), summing to 97 s.", "r²SCAN single point with band energies, 3 runs (4 atoms, 196 k-points, bands at 37 k-points): 7 to 8 s each on 4 vCPUs (Intel Xeon), summing to 22 s.", "Together these used 7.9 vCPU-minutes."]}}